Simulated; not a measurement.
{"formula": "Y2FeNiC", "space_group": "P4/mmm", "property": "relaxed structure and formation energy", "method": {"name": "r²SCAN", "program": "dft", "known_error": "On magnetic metals in our tests, it missed measured formation enthalpies by 0.08 eV per atom and volumes by 2% on average. Its competing phases and elements may have used any of our builds. Put on one zero, their energies agreed within 0.13 meV per atom in nine of ten, but about one magnetic run in fifty ended in another state."}, "notes": ["A learned potential took the relaxation's first steps, and DFT finished it. No distortion of lower symmetry was looked for, except any that an order of spins or orbitals brings, so the crystal may be unstable against one.", "The hull is built from a list of measured and predicted phases of these elements, in the same method. Most of those were relaxed by a learned potential and then loosely by DFT, which in a few left the potential's cell as it was.", "In our tests the cohesive energies of 22 transition metals missed by 0.4 eV per atom on average, and a compound carries its elements' errors in proportion.", "The states at the Fermi level are averaged over about 0.1 eV.", "Our list of phases has no other structure of this formula, so none was compared.", "r²SCAN puts the magnetic metals Cr, Fe and Co too low in energy beside many of their compounds, so one that has been made can seem unstable, most of all where that element is among its competing phases. In our tests, the formation energies of CoSb, Co₂P, Zr₂Co, HfCo₂, FeGe, FeSi and Cr₃Si lay about 0.1 to 0.2 eV per atom above measured ones, but those of Pt's alloys with Cr or Fe (CrPt₃, FePt, FePt₃ and Fe₃Pt) lay about as far below.", "r²SCAN can give a metal moments that are too large, or that the real one lacks, and can choose the wrong order."], "structure": {"cell": {"a": 4.91, "c": 3.657}, "sites": [["Y", "2e", 0, 0.5, 0.5], ["Fe", "1a", 0, 0, 0], ["Ni", "1c", 0.5, 0.5, 0], ["C", "1b", 0, 0, 0.5]], "relaxed_in": "r²SCAN", "before_relaxation": {"source": "a calculated one from the Alexandria database", "space_group": "P4/mmm", "cell": {"a": 4.915, "c": 3.612}, "sites": [["Y", "2e", 0, 0.5, 0.5], ["Fe", "1a", 0, 0, 0], ["Ni", "1c", 0.5, 0.5, 0], ["C", "1b", 0, 0, 0.5]]}}, "values": {"formation_energy_eV_per_atom": -0.235, "energy_above_hull_meV_per_atom": 107, "cohesive_energy_eV_per_atom": 5.27, "band_gap_eV": 0.0, "states_at_fermi_level_per_eV_per_atom": 0.54, "unenhanced_sommerfeld_coefficient_mJ_per_K2_per_mol_of_atoms": 1.28, "density_g_per_cm3": 5.73, "volume_Å3_per_atom": 17.63, "magnetic_order": "antiferromagnetic", "kind_of_order_is_decided_in_this_method": true, "net_moment_μB_per_formula_unit": 0.0, "dimensions_of_bonding": 3, "is_polar": false, "nearest_neighbours_Å": {"Fe–C": 1.83, "Y–C": 2.45, "Y–Ni": 3.06}, "neighbours": {"Y": "2 C at 2.45 Å (180° apart), 4 Fe at 3.06 Å, 4 Ni at 3.06 Å and 6 Y (4 at 3.47 and 2 at 3.66 Å)", "Fe": "2 C at 1.83 Å (180° apart) and 8 Y at 3.06 Å", "Ni": "8 Y at 3.06 Å", "C": "2 Fe at 1.83 Å (180° apart) and 4 Y at 2.45 Å [CFe₂Y₄ octahedron]"}, "shortest_distances_of_other_pairs_Å": {"Fe–Ni": 3.47, "Fe–Fe": 3.66, "Ni–Ni": 3.66}, "lowest_mixture_of_other_formulas": [{"formula": "Y2C", "space_group": "R-3m", "share_of_atoms": 0.32, "formation_energy_eV_per_atom": -0.418, "structure_is_from": "the Materials Project"}, {"formula": "YNiC", "space_group": "P4_2/mmc", "share_of_atoms": 0.28, "formation_energy_eV_per_atom": -0.474, "structure_is_by_analogy": true}, {"formula": "Fe15Ni", "space_group": "Pm-3m", "share_of_atoms": 0.213, "formation_energy_eV_per_atom": -0.029, "structure_is_by_analogy": true}, {"formula": "YNi", "space_group": "Pnma", "share_of_atoms": 0.187, "formation_energy_eV_per_atom": -0.374, "structure_is_from": "the Materials Project"}], "energy_above_that_mixture_meV_per_atom": 107}, "notes_on_the_results": {"notes": ["The formation energy is relative to hcp Y (ferromagnetic in r²SCAN, unlike the real metal; the moments lower that metal by about 40 meV per Y atom), ferromagnetic bcc Fe, ferromagnetic fcc Ni and graphite."]}, "run_times": {"relaxation_and_ground_state": ["The learned potential PET-OMat, first guess at the structure, which DFT may not use (5 atoms): 8 s on 4 vCPUs (AMD EPYC).", "r²SCAN single point, 21 runs: from 4 s (5 atoms, 175 k-points, spin-polarised) to 73 s (10 atoms, 252 k-points, spin-polarised, light settings) on 4 vCPUs, summing to 13 min.", "r²SCAN single point, 2 runs (20 atoms, 128 k-points, spin-polarised, light settings): 15 to 20 s each on 16 vCPUs (Intel Xeon).", "r²SCAN relaxation, 3 runs (5 atoms, spin-polarised): from 13 s to 32 s (both of those: 432 k-points, 5 steps) on 4 vCPUs, summing to 64 s.", "r²SCAN relaxation, 3 runs (10 atoms, spin-polarised): from 19 s to 24 s (both of those: 216 k-points, 5 steps) on 16 vCPUs (Intel Xeon), summing to 65 s.", "r²SCAN single point (10 atoms, 6×6×6 k-mesh, spin-polarised, light settings): 1.7 min on 4 vCPUs (Intel Xeon).", "r²SCAN single point with band energies (10 atoms, 490 k-points, bands at 144 k-points, spin-polarised): 26 s on 16 vCPUs (Intel Xeon).", "Together these used 96 vCPU-minutes."]}}